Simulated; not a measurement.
{"formula": "BaPrMn2O5", "space_group": "P4/mmm", "property": "relaxed structure and formation energy", "method": {"name": "r²SCAN+U (U = 1.7 eV on Mn)", "program": "our DFT code", "known_error": "On oxides and halides with a U in our tests, it missed measured formation enthalpies by 0.03 eV per atom and volumes by 1% on average. Its competing phases and elements may have used any of our builds. Put on one zero, their energies agreed within 0.13 meV per atom in nine of ten, but about one magnetic run in fifty ended in another state."}, "notes": ["A learned potential took the relaxation's first steps, and DFT finished it. No distortion of lower symmetry was looked for, except any that an order of spins or orbitals brings, so the crystal may be unstable against one.", "The hull is built from a list of measured and predicted phases of these elements, in the same method. Most of those were relaxed by a learned potential and then loosely by DFT, which in a few left the potential's cell as it was.", "The energies of the metals with a U, and of O₂, F₂ and Cl₂, each have a shift that is fitted to measured formation enthalpies.", "The states at the Fermi level are averaged over about 0.1 eV.", "A label such as O1 counts that element's sites, in the structure's order.", "The formation energy is relative to bcc Ba, double hcp Pr, Mn's fitted energy and O₂'s fitted energy.", "Our list of phases has no other structure of this formula, so none was compared.", "Pr is calculated as trivalent, with its 4f electrons held in the core, so their moment and levels are left out. Its PAW file is pslibrary's, regenerated with an added f projector that was set by agreement with VASP.", "Holding 4f in the core leaves false steps in formation energy from one lanthanide to the next. In our tests against measurement, and relative to La₂O₃, the sesquioxides in plain r²SCAN are bound too weakly by 0.4 eV for each Pr, 0.25 for Nd and 0.1 for Sm, and too strongly by up to 0.1 for Tb to Er and 0.2 for Tm. Gd's and Lu's, with 4f in the valence, are 0.15 and 0.2 too weak on that scale. The steps are smaller in alloys. The energy above the hull mostly cancels these steps. A frozen 4f shell overstates the lanthanides' contraction.", "r²SCAN+U can choose the wrong magnetic order, or give one to a crystal that really has none."], "caution": "Some of these results are doubtful; see the notes after them.", "structure": {"cell": {"a": 3.992, "c": 7.743}, "sites": [["Ba", "1a", 0, 0, 0], ["Pr", "1b", 0, 0, 0.5], ["Mn", "2h", 0.5, 0.5, 0.2596], ["O", "1c", 0.5, 0.5, 0], ["O", "4i", 0, 0.5, 0.3033]], "relaxed_in": "r²SCAN+U (U = 1.7 eV on Mn)", "before_relaxation": {"source": "a calculated one from the Materials Project", "space_group": "P4/mmm", "cell": {"a": 4.036, "c": 7.942}, "sites": [["Ba", "1a", 0, 0, 0], ["Pr", "1b", 0, 0, 0.5], ["Mn", "2h", 0.5, 0.5, 0.2594], ["O", "1c", 0.5, 0.5, 0], ["O", "4i", 0, 0.5, 0.3091]]}}, "values": {"formation_energy_eV_per_atom": -2.78, "energy_above_hull_meV_per_atom": 0, "band_gap_eV": 0.0, "states_at_fermi_level_per_eV_per_atom": 0.08, "unenhanced_sommerfeld_coefficient_mJ_per_K2_per_mol_of_atoms": 0.2, "density_g_per_cm3": 6.3, "volume_Å3_per_atom": 13.71, "magnetic_order_without_4f_moments": "antiferromagnetic", "kind_of_order_is_decided_in_this_method": false, "net_moment_without_4f_moments_μB_per_formula_unit": 0.0, "dimensions_of_bonding": 3, "is_polar": false, "nearest_neighbours_Å": {"Mn–O": 2.01, "Pr–O": 2.51, "Ba–O": 2.82}, "neighbours": {"Ba": "12 O (4 at 2.82 and 8 at 3.08 Å) [BaO₁₂ cuboctahedron]", "Pr": "8 O at 2.51 Å [PrO₈ cube]", "Mn": "5 O (1 at 2.01 and 4 at 2.02 Å) [MnO₅ square pyramid]", "O1": "2 Mn at 2.01 Å (180° apart) and 4 Ba at 2.82 Å", "O2": "2 Mn at 2.02 Å (161° apart), 2 Pr at 2.51 Å and 2 Ba at 3.08 Å"}, "shortest_distances_of_other_pairs_Å": {"Pr–Mn": 3.38, "Ba–Mn": 3.47, "Mn–Mn": 3.72, "Ba–Pr": 3.87, "Ba–Ba": 3.99, "Pr–Pr": 3.99}, "lowest_mixture_of_other_formulas": [{"formula": "Ba2Pr2Mn4O11", "space_group": "Cmmm", "share_of_atoms": 0.528, "formation_energy_eV_per_atom": -2.787, "structure_is_by_analogy": true}, {"formula": "Ba5Pr8Mn4O21", "space_group": "I4/m", "share_of_atoms": 0.264, "formation_energy_eV_per_atom": -3.116, "structure_is_by_analogy": true}, {"formula": "BaMn2O3", "space_group": "Immm", "share_of_atoms": 0.125, "formation_energy_eV_per_atom": -2.311, "structure_is_from": "the Materials Project"}, {"formula": "MnO", "space_group": "Fm-3m", "share_of_atoms": 0.083, "formation_energy_eV_per_atom": -1.97, "structure_is_from": "the Materials Project"}], "energy_above_that_mixture_meV_per_atom": -34}, "notes_on_the_results": {"notes": ["Through its 12 O, Ba shares faces with 4 Ba, 2 Pr and 8 Mn, and corners with 4 Ba and 8 Pr. Through its 8 O, Pr shares faces with 2 Ba, edges with 4 Pr and 8 Mn, and corners with 8 Ba. Through its 5 O, Mn shares faces with 4 Ba, edges with 4 Pr, and corners with 5 Mn (Mn–O–Mn 161 to 180°).", "The relaxed crystal is itself among the listed phases, one from the Materials Project, and the Materials Project or the COD lists a sample in its space group.", "The Mn ions lie on a symmetry axis and, by a rough count from the net moment, may have their d level partly filled, and no run started from a Jahn–Teller distortion that alternates from ion to ion. So r²SCAN+U could have missed a gap that needs such a distortion, or an order of the orbitals or charges.", "Occupations of the d shells' natural orbitals, out of 1 for each spin, with U = 1.7 eV on Mn: Mn, majority 1.00, 0.99 × 2, 0.95, 0.76 and minority 0.16, 0.13, 0.07 × 2, 0.06.", "The electrons with a U may settle in several states, and this is the lowest that a search found in this cell.", "The crystal comes out as a metal with its U, which suits insulators: a U favours moments, and an order of charges or orbitals that would open a gap can be missed."]}, "run_times": {"relaxation_and_ground_state": ["Our DFT code, r²SCAN+U single point, 16 runs (spin-polarised): from 9 s (9 atoms, 64 k-points) to 32 s (9 atoms, 810 k-points) on 4 vCPUs (AMD EPYC), summing to 4.8 min.", "Our DFT code, r²SCAN+U single point, 4 runs (18 atoms, spin-polarised, light settings): from 6 s to 12 s (both of those: 108 k-points) on 16 vCPUs (AMD EPYC), summing to 39 s.", "Our DFT code, r²SCAN+U search for the lowest filling of the orbitals, 2 runs (9 atoms, 18 k-points, spin-polarised, light settings): 6 to 11 s each on 4 vCPUs (AMD EPYC).", "Our DFT code, r²SCAN+U relaxation, 2 runs (9 atoms, 294 k-points, spin-polarised, 6 steps): 14 to 16 s each on 16 vCPUs (AMD EPYC).", "Our DFT code, r²SCAN+U single point with band energies (9 atoms, 810 k-points, bands at 186 k-points, spin-polarised): 22 s on 16 vCPUs (Intel Xeon).", "Together these used 45 vCPU-minutes."]}}